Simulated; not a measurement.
{"formula": "La2Pd3P", "space_group": "Fmmm", "property": "relaxed structure and formation energy", "method": {"name": "r²SCAN", "program": "dft", "known_error": "On alloys and other crystals with few anions or none in our tests, it missed measured formation enthalpies by 0.05 eV per atom and volumes by 1.5% on average. Its competing phases and elements may have used any of our builds. Put on one zero, their energies agreed within 0.13 meV per atom in nine of ten, but about one magnetic run in fifty ended in another state."}, "notes": ["A learned potential took the relaxation's first steps, and DFT finished it. No distortion of lower symmetry was looked for, except any that an order of spins or orbitals brings, so the crystal may be unstable against one.", "The hull is built from a list of measured and predicted phases of these elements, in the same method. Most of those were relaxed by a learned potential and then loosely by DFT, which in a few left the potential's cell as it was.", "In our tests the cohesive energies of 22 transition metals missed by 0.4 eV per atom on average, and a compound carries its elements' errors in proportion.", "The states at the Fermi level are averaged over about 0.1 eV.", "A label such as La1 counts that element's sites, in the structure's order.", "The formation energy is relative to double hcp La, fcc Pd (ferromagnetic in r²SCAN, unlike the real metal; the moments lower that metal by about 10 meV per Pd atom) and black P (measured enthalpies usually start from red P or else from white P, which lies higher).", "Our list of phases has no other structure of this formula, so none was compared."], "structure": {"cell": {"a": 7.894, "b": 8.712, "c": 15.327}, "sites": [["La", "8f", 0.25, 0.25, 0.25], ["La", "8g", 0.2486, 0, 0], ["Pd", "8i", 0, 0, 0.1776], ["Pd", "16m", 0, 0.2365, 0.4126], ["P", "8i", 0, 0, 0.3338]], "relaxed_in": "r²SCAN", "before_relaxation": {"source": "a calculated one from the Alexandria database", "space_group": "Fmmm", "cell": {"a": 7.88, "b": 8.768, "c": 15.386}, "sites": [["La", "8f", 0.25, 0.25, 0.25], ["La", "8g", 0.2486, 0, 0], ["Pd", "8i", 0, 0, 0.1778], ["Pd", "16m", 0, 0.2361, 0.4123], ["P", "8i", 0, 0, 0.3339]]}}, "values": {"formation_energy_eV_per_atom": -1.072, "energy_above_hull_meV_per_atom": 83, "cohesive_energy_eV_per_atom": 5.0, "band_gap_eV": 0.0, "states_at_fermi_level_per_eV_per_atom": 0.33, "unenhanced_sommerfeld_coefficient_mJ_per_K2_per_mol_of_atoms": 0.77, "density_g_per_cm3": 7.91, "volume_Å3_per_atom": 21.96, "magnetic_order": "none", "dimensions_of_bonding": 3, "is_polar": false, "nearest_neighbours_Å": {"Pd–P": 2.39, "La–Pd": 3.14}, "neighbours": {"La1": "8 Pd (4 at 3.14 and 4 at 3.18 Å), 4 P at 3.21 Å and 2 La at 3.95 Å", "La2": "10 Pd (4 at 3.16, 4 at 3.30 and 2 at 3.36 Å), 2 P at 3.23 Å and 2 La at 3.93 and 3.97 Å", "Pd1": "1 P at 2.39 Å, 2 Pd at 2.68 Å and 6 La (4 at 3.14 and 2 at 3.36 Å)", "Pd2": "1 P at 2.39 Å, 2 Pd at 2.68 Å and 6 La (2 at 3.16, 2 at 3.18 and 2 at 3.30 Å)", "P": "3 Pd at 2.39 Å and 6 La (4 at 3.21 and 2 at 3.23 Å)"}, "lowest_mixture_of_other_formulas": [{"formula": "LaPd3", "space_group": "Pm-3m", "share_of_atoms": 0.667, "formation_energy_eV_per_atom": -0.82, "structure_is_from": "the Materials Project"}, {"formula": "LaP", "space_group": "Fm-3m", "share_of_atoms": 0.333, "formation_energy_eV_per_atom": -1.823, "structure_is_from": "the Materials Project"}], "energy_above_that_mixture_meV_per_atom": 83}, "notes_on_the_results": {"notes": ["Through its 4 P, La1 shares edges with 4 La, and corners with 12 La (La–P–La 86 to 134°). Through its 2 P, La2 shares an edge with 1 La, and corners with 8 La (La–P–La 86 to 134°). That count leaves out Pd.", "No lower state came from starting with parallel spins."]}, "run_times": {"relaxation_and_ground_state": ["The learned potential PET-MAD, first guess at the structure, which DFT may not use (12 atoms): 17 s on 4 vCPUs (AMD EPYC).", "r²SCAN single point, 4 runs (12 atoms): from 19 s (128 k-points, light settings) to 34 s (128 k-points, spin-polarised, light settings) on 4 vCPUs (Intel Xeon), summing to 1.7 min.", "r²SCAN single point (12 atoms, 400 k-points): 10 s on 16 vCPUs (AMD EPYC).", "r²SCAN relaxation (12 atoms, 189 k-points, 6 steps): 20 s on 16 vCPUs (Intel Xeon).", "r²SCAN single point with band energies (12 atoms, 189 k-points, bands at 160 k-points): 32 s on 16 vCPUs (Intel Xeon).", "Together these used 24 vCPU-minutes."]}}